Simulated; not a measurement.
{"formula": "Pd7SnP2", "space_group": "I4/mmm", "property": "relaxed structure and formation energy", "method": {"name": "r²SCAN", "program": "dft", "known_error": "On compounds other than oxides and halides in our tests, it missed measured formation enthalpies by 0.06 eV per atom and volumes by 1.6% on average. Its competing phases and elements may have used any of our builds. Put on one zero, their energies agreed within 0.13 meV per atom in nine of ten, but about one magnetic run in fifty ended in another state."}, "notes": ["A learned potential took the relaxation's first steps, and DFT finished it. No distortion of lower symmetry was looked for, except any that an order of spins or orbitals brings, so the crystal may be unstable against one.", "The values with spin–orbit coupling rest on a further run, with no atom moved. All the others leave it out.", "The hull is built from a list of measured and predicted phases of these elements, in the same method. Most of those were relaxed by a learned potential and then loosely by DFT, which in a few left the potential's cell as it was.", "In our tests the cohesive energies of 22 transition metals missed by 0.4 eV per atom on average, and a compound carries its elements' errors in proportion.", "The states at the Fermi level are averaged over about 0.1 eV.", "A label such as Pd1 counts that element's sites, in the structure's order.", "Our list of phases has no other structure of this formula, so none was compared.", "r²SCAN puts grey tin, the reference for Sn, about 0.1 eV per atom too far below white tin, the metal (against the real difference in Mehl et al., arXiv:2010.07168). So a metal's formation energy can be about 0.1 eV too high for each Sn atom, as our fit to measured intermetallics also finds, with a wide scatter. That changes its energy above the hull only where elemental Sn is a competing phase."], "values": {"formation_energy_eV_per_atom": -0.522, "energy_above_hull_meV_per_atom": 16, "cohesive_energy_eV_per_atom": 4.4, "band_gap_eV": 0.0, "states_at_fermi_level_per_eV_per_atom": 0.47, "unenhanced_sommerfeld_coefficient_mJ_per_K2_per_mol_of_atoms": 1.12, "density_g_per_cm3": 9.9, "volume_Å3_per_atom": 15.53, "magnetic_order": "none", "formation_energy_with_spin_orbit_eV_per_atom": -0.518, "band_gap_with_spin_orbit_eV": 0.0, "states_at_fermi_level_with_spin_orbit_per_eV_per_atom": 0.46, "dimensions_of_bonding": 3, "is_polar": false, "nearest_neighbours_Å": {"Pd–P": 2.39, "Pd–Sn": 2.82}, "neighbours": {"Pd1": "4 Sn at 2.82 Å and 8 Pd at 2.88 Å [cuboctahedron]", "Pd2": "4 P at 2.49 Å and 6 Pd (2 at 2.81 and 4 at 2.82 Å) [PdP₄ tetrahedron]", "Pd3": "2 P at 2.39 Å (113° apart), 7 Pd (1 at 2.81, 4 at 2.82 and 2 at 2.88 Å) and 2 Sn at 2.88 Å", "Sn": "12 Pd (4 at 2.82 and 8 at 2.88 Å) [cuboctahedron]", "P": "8 Pd (4 at 2.39 and 4 at 2.49 Å) [PPd₈ cube]"}, "shortest_distances_of_other_pairs_Å": {"Sn–Sn": 3.99}, "lowest_mixture_of_other_formulas": [{"formula": "Pd5SnP", "space_group": "P4/mmm", "share_of_atoms": 0.7, "formation_energy_eV_per_atom": -0.552, "structure_is_from": "the Materials Project"}, {"formula": "Pd3P", "space_group": "Pnma", "share_of_atoms": 0.24, "formation_energy_eV_per_atom": -0.509, "structure_is_from": "the Materials Project"}, {"formula": "PdP2", "space_group": "C2/c", "share_of_atoms": 0.06, "formation_energy_eV_per_atom": -0.497, "structure_is_from": "the Materials Project"}], "energy_above_that_mixture_meV_per_atom": 16}, "structure": {"cell": {"a": 3.986, "c": 19.543}, "sites": [["Pd", "2a", 0, 0, 0], ["Pd", "4d", 0, 0.5, 0.25], ["Pd", "8g", 0, 0.5, 0.1061], ["Sn", "2b", 0, 0, 0.5], ["P", "4e", 0, 0, 0.1737]], "relaxed_in": "r²SCAN", "before_relaxation": {"source": "a calculated one from the Alexandria database", "space_group": "I4/mmm", "cell": {"a": 4.01, "c": 19.775}, "sites": [["Pd", "2a", 0, 0, 0], ["Pd", "4d", 0, 0.5, 0.25], ["Pd", "8g", 0, 0.5, 0.1066], ["Sn", "2b", 0, 0, 0.5], ["P", "4e", 0, 0, 0.1741]]}}, "notes_on_the_results": {"notes": ["Through its 4 P, Pd2 shares edges with 6 Pd, and corners with 16 Pd (Pd–P–Pd 106 to 177°). Through its 2 P, Pd3 shares an edge with 1 Pd, and corners with 12 Pd (Pd–P–Pd 72 to 177°). That count leaves out Sn.", "The formation energy is relative to fcc Pd (ferromagnetic in r²SCAN, unlike the real metal; the moments lower that metal by about 10 meV per Pd atom), grey Sn and black P (measured enthalpies usually start from red P or else from white P, which lies higher).", "The relaxed crystal is itself among the listed phases, one from Alexandria.", "No lower state came from starting with parallel or opposed spins."]}, "run_times": {"relaxation_and_ground_state": ["The learned potential PET-MAD, first guess at the structure, which DFT may not use (10 atoms): 11 s on 4 vCPUs (AMD EPYC).", "r²SCAN single point, 12 runs: from 6 s (10 atoms, 243 k-points, light settings) to 27 s (20 atoms, 100 k-points, spin-polarised, light settings) on 4 vCPUs (AMD EPYC), summing to 2.7 min.", "r²SCAN relaxation (10 atoms, 256 k-points, 6 steps): 13 s on 4 vCPUs (AMD EPYC).", "r²SCAN relaxation (10 atoms, 675 k-points, 5 steps): 13 s on 16 vCPUs (AMD EPYC).", "r²SCAN single point with band energies (10 atoms, 288 k-points, bands at 157 k-points): 11 s on 16 vCPUs (AMD EPYC).", "r²SCAN single point with density of states (10 atoms, 144 k-points, 1,152-point k-mesh for the density of states): 17 s on 4 vCPUs (AMD EPYC).", "r²SCAN+SOC single point with density of states (10 atoms, 144 k-points, 1,152-point k-mesh for the density of states): 26 s on 16 vCPUs (AMD EPYC).", "Together these used 27 vCPU-minutes."]}}